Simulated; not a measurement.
{"formula": "MgZnSe2", "space_group": "Pmc2_1", "property": "point defect", "of": {"defect": "Mg on Zn's site"}, "method": {"name": "r²SCAN+rVV10 supercell at one k-point, searched from several starting structures in PBEsol, corrected for its size, and set against HSE06's band edges", "program": "VASP 6.6.1, with our DFT code for the band edges and the permittivity, and pydefect 0.10.1 for the correction"}, "notes": ["Charges from +2 to −2 were calculated, in a supercell of 48 atoms whose images lie 9.8 Å apart. There, at one mean-value k-point, away from Γ, VASP relaxed 17 defect structures with PBEsol, and then, with r²SCAN+rVV10, the best at each charge that the defect held. A relaxation stops, often at its first step in the second functional, once it is predicted to gain under 4 meV more in the first or 8 meV in the second, and that gain is counted. One that runs out of steps may have up to 50 meV left. The size correction (after Kumagai and Oba) uses a static permittivity of 7.6 to 8.1 by axis.", "An electron that might trap itself beside it wasn't sought. Only the nearest neighbours are listed, so longer bonds may be left out. HSE06 often makes so wide a gap too narrow, by a few tenths of an eV or, in the widest, by over 2 eV, so levels may lie further from one edge or both than is given, and one just inside the true gap may be missed. The edges' error also passes into the formation energies of charged states, and of those with a shallow or localised carrier.", "The remaining notes are on the crystal's structure and ground state.", "The gap in r²SCAN+rVV10 is typically 20 to 30% too narrow, by our tests."], "caution": "Some of these results are doubtful; see the notes after them.", "structure": {"cell": {"a": 4.081, "b": 7.11, "c": 6.685}, "sites": [["Mg", "2a", 0, 0.1706, 0], ["Zn", "2b", 0.5, 0.3363, 0.4994], ["Se", "2a", 0, 0.1738, 0.3841], ["Se", "2b", 0.5, 0.3436, 0.8662]], "relaxed_in": "r²SCAN+rVV10", "starting_structure": "a calculated one from the Alexandria database"}, "values": {"host_band_gap_eV": 3.0, "stable_charges": [0], "transition_levels": [], "formation_energy_with_fermi_level_at_valence_band_top_eV": {"0": -0.02}, "formation_energy_with_fermi_level_in_mid_gap_eV": -0.02, "growth_for_these_energies": {"favours_the_defect": "most", "chemical_potentials_from_elements_at_0_K_eV": {"Mg": -1.29, "Zn": 0.0}, "in_equilibrium_with": ["the phases into which the crystal would decompose, in its place", "solid MgSe from the Materials Project", "solid ZnSe from the Materials Project"]}}, "ground_state": {"method": "r²SCAN+rVV10", "program": "our DFT code", "energy_above_hull_meV_per_atom": 27, "magnetic_order": "none"}, "notes_on_the_results": {"notes": ["Aligned by the mean electrostatic potential, HSE06's valence-band top lies 0.33 eV below r²SCAN+rVV10's, and its conduction-band bottom 0.18 eV above r²SCAN+rVV10's, whose gap is 2.49 eV with the supercell's settings. Unless it is said below, a deep level stays put while those edges move, so its depth changes by that edge's shift.", "The defect is neutral at every Fermi level, with no level in the gap.", "At a charge of 0, it has 4 Se at 2.56 Å, where Zn had 4 Se at 2.46 Å.", "These energies put the crystal 27 meV per atom above its competing phases of other formulas, which is within the functional's error, so it is taken as level with them, which narrows the chemical potentials' range or fixes them.", "With the Fermi level at the valence-band top, the formation energy is 1.49 eV at a charge of +2. By these runs that charge is never stable, and in a larger cell the defect may not keep it.", "When neutral it costs about nothing, so it mixes freely with the host.", "Another form of this crystal is 3 meV per atom lower, so this one may be unstable to a distortion that this supercell can't hold."], "on_the_method": {"known_error": "This sort of defect wasn't checked systematically, but donors' levels deeper than 0.1 eV were 0.4 eV from measured ones on average, and anion vacancies' 0.6 eV; formation energies were 0.5 eV off for Schottky and Frenkel pairs, nearly all in halides, and a like calculation of neutral oxygen vacancies was 0.8 eV off."}}, "run_times": {"this_property": ["Our DFT code, r²SCAN single point, 2 runs (8 atoms): 7 s (54 k-points) and 10 s (192 k-points) on 4 vCPUs (AMD EPYC).", "Our DFT code, r²SCAN single point with band energies, 2 runs (8 atoms, 54 k-points): 8 s (bands at 4 k-points) and 16 s (bands at 78 k-points) on 4 vCPUs (AMD EPYC).", "Our DFT code, HSE06 single point (8 atoms, 54 k-points): 43 s on 16 vCPUs (Intel Xeon).", "Our DFT code, r²SCAN single point with band energies (8 atoms, 108 k-points, bands at 4 k-points): 7 s on 4 vCPUs (AMD EPYC).", "Our DFT code, r²SCAN DFPT Γ-point phonons, permittivity and Born charges with their ground state (8 atoms, 90 k-points, further k-points of its own for the field's response): 95 s on 16 vCPUs (Intel Xeon).", "pydefect, finite-size charge corrections, 16 runs: 2 to 3 s each on 4 vCPUs (AMD EPYC), summing to 39 s.", "Its runs, timed or not, include those on the perfect crystal, and any on an element, but not those behind its hull of competing phases."]}}